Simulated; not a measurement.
{"formula": "Ca4Al6O13", "space_group": "I-43m", "property": "point defect", "of": {"defect": "Al vacancy"}, "method": {"name": "r²SCAN supercell at one k-point, searched from several starting structures in PBEsol, corrected for its size, and set against HSE06's band edges", "program": "VASP 6.6.1, with our DFT code for the band edges and the permittivity, and pydefect 0.10.1 for the correction", "known_error": "This sort of defect wasn't checked systematically, but donors' levels deeper than 0.1 eV were 0.4 eV from measured ones on average, and anion vacancies' 0.6 eV; formation energies were 0.5 eV off for Schottky and Frenkel pairs, nearly all in halides, and a like calculation of neutral oxygen vacancies was 0.8 eV off."}, "notes": ["Only the nearest neighbours are listed, so longer bonds may be left out.", "The remaining notes are on the crystal's structure and ground state.", "The gap in r²SCAN is typically 20 to 30% too narrow, by our tests."], "caution": "Some of these results are doubtful; see the notes after them.", "values": {"stable_charges": null, "transition_levels": null, "formation_energy_with_fermi_level_at_valence_band_top_eV": null, "formation_energy_with_fermi_level_in_mid_gap_eV": null}, "structure": {"cell": {"a": 8.795}, "sites": [["Ca", "8c", 0.1538, 0.1538, 0.1538], ["Al", "12d", 0.25, 0.5, 0], ["O", "2a", 0, 0, 0], ["O", "24g", 0.1397, 0.1397, 0.4101]], "relaxed_in": "r²SCAN", "starting_structure": "a calculated one from the Materials Project"}, "ground_state": {"method": "r²SCAN", "program": "our DFT code", "energy_above_hull_meV_per_atom": 38, "magnetic_order": "none"}, "notes_on_the_results": {"notes": ["Charges from +3 to −3 were calculated, in a supercell of 92 atoms whose images lie 12.4 Å apart. There, at one mean-value k-point, away from Γ, VASP relaxed 45 defect structures with PBEsol, and then, with r²SCAN, the best at each charge that the defect held. A relaxation stops, often at its first step in the second functional, once it is predicted to gain under 4 meV more in the first or 8 meV in the second, and that gain is counted. One that runs out of steps may have up to 50 meV left. The size correction (after Kumagai and Oba) uses a static permittivity of 6.4.", "The band edges are HSE06's, by our DFT code, 5.6 eV apart. Aligned by the mean electrostatic potential, HSE06's valence-band top lies 0.78 eV below r²SCAN's, and its conduction-band bottom 0.28 eV above r²SCAN's, whose gap is 4.50 eV with the supercell's settings. Unless it is said below, a deep level stays put while those edges move, so its depth changes by that edge's shift.", "The defect's levels aren't settled, since at a charge of +2 and 0 a run didn't finish or didn't settle.", "The study goes on without counting those runs of the defect, so none of the numbers below is settled. As the Fermi level rises through the gap, the defect's charge goes from +2 to +1, then −1, then −2, then −3. (+2/+1) lies 0.60 eV above the valence-band top and 4.96 eV below the conduction-band bottom. (+1/−1) lies 2.50 eV above the valence-band top and 3.06 eV below the conduction-band bottom. It takes more than one electron at once (negative U), and there the charge 0 lies 0.19 eV higher. (−1/−2) isn't settled: it comes out 2.62 eV above the valence-band top and 2.94 eV below the conduction-band bottom, but would move towards the trapped hole's level by as much as that one is too deep. The crossing (−1/−3) doesn't depend on that, and lies 3.42 eV above the valence-band top. (−2/−3) lies 4.22 eV above the valence-band top and 1.34 eV below the conduction-band bottom: its hole traps itself on a single O (one with 1 Al and 2 Ca neighbours). That comes from the closed shell's own orbital, counted from the band edge, which avoids the self-interaction that spreads such a carrier. This level moves with that edge, so HSE06's shift is no part of its depth.", "At a charge of −3, its 4 nearest O (at first 1.75 Å away) move about 0.4 Å outwards. At a charge of −1, its 4 nearest O (at first 1.75 Å away) move by up to 0.4 Å outwards and 0.2 Å inwards, and two O have formed a bond of 1.47 Å. At a charge of +1, its 4 nearest O (at first 1.75 Å away) move about 0.25 Å inwards, and 4 atoms have between them formed 2 O–O bonds of 1.48 Å. At a charge of +2, with one unpaired electron and 91% of the atoms' spin on four O, its 4 nearest O (at first 1.75 Å away) move about 0.3 Å inwards, and 4 atoms have between them formed 2 O–O bonds of 1.41 Å. At a charge of −2 the defect has the trapped hole. 83% of its orbital is on one O. The O's bond to Al, of 1.71 Å, lengthens by 0.07 Å, and its 2 bonds to Ca, of 2.16 to 2.31 Å, lengthen by between 0.12 and 0.32 Å.", "Formation energy, not settled: 5.60 eV with the Fermi level in mid-gap (2.93 eV at the valence-band top and −1.31 eV at the conduction-band bottom), under the conditions of growth that favour the defect most, with a chemical potential, counted from the element at 0 K, of −6.75 eV for Al, in equilibrium with O₂ gas at 1000 K and 1 bar, solid Ca₅Al₆O₁₄ from the Materials Project and solid CaAl₂O₄ from the Materials Project. Under the conditions that favour it least, it costs 6.67 eV more. Where the energy is below zero, the defect would form until it had moved the Fermi level. These energies put the crystal 38 meV per atom above its competing phases of other formulas, so it is taken as level with them, which narrows the chemical potentials' range or fixes them.", "At a charge of +1 the defect can capture an electron from the conduction-band bottom, which frees 2.86 eV. Its luminescence isn't settled, since its levels aren't, so these numbers are only for information. The atoms then rearrange, by 16.4 amu^½ Å in mass-weighted distance, and give 3.06 eV to phonons, which is more than that, so it gives off no light. Of that relaxation, 0.31 eV is the correction for the cell's size, mostly for the ions' polarisation beyond it. The motion and its forces are only those within the cell. An atom moves by 1.5 Å or more, so that distance is too long if a like site lies nearer. By the forces that set off that motion, the phonons' mean energy is 14 meV, and so the Huang–Rhys factor is 222. The two states' parabolas cross 0.00 eV up, which is the classical barrier to capture without light. Any error in HSE06's gap passes into these energies. This capture is at the level (+1/0), 2.70 eV above the valence-band top and 2.86 eV below the conduction-band bottom. That isn't among the levels above, since the state at a charge of 0 misses being stable by 0.19 eV where it comes nearest. In that state, with one unpaired electron and 81% of the atoms' spin on two O, one O atom nearby moves 1.3 Å, and then has 1 O at 1.48 Å, while 4 other O atoms move 0.7 to 0.9 Å.", "At a charge of +2 and 0 at least one starting structure didn't settle, or rearranged the whole cell, and is left out. At a charge of −1 or above, the vacancy's holes can bond the anions around it in many ways. So further starting structures brought those anions together, or moved one towards the empty site. The most promising new structures, if any, were also relaxed in r²SCAN, and count where it finds them clearly lower. A still lower one isn't ruled out.", "The remaining notes are on the crystal's structure and ground state.", "Learned potentials relaxed some other structures of this formula and put them higher, and DFT didn't calculate them, so one may still be lower."]}, "run_times": {"this_property": ["Our DFT code, r²SCAN single point (23 atoms, 3×3×3 k-mesh): 8 s on 4 vCPUs (AMD EPYC).", "Our DFT code, HSE06 single point with band energies (23 atoms, 3×3×3 k-mesh, bands at 1 k-point): 30 s on 16 vCPUs (AMD EPYC).", "Our DFT code, r²SCAN single point with band energies (23 atoms, 4×4×4 k-mesh, bands at 4 k-points): 10 s on 4 vCPUs (AMD EPYC).", "Our DFT code, r²SCAN DFPT Γ-point phonons, permittivity and Born charges with their ground state (23 atoms, 3×3×3 k-mesh, further k-points of its own for the field's response): 35 s on 16 vCPUs (AMD EPYC).", "pydefect, finite-size charge corrections, 54 runs: 2 to 4 s each on 4 vCPUs, summing to 2.3 min.", "Its runs, timed or not, include those on the perfect crystal, and any on an element, but not those behind its hull of competing phases."]}}